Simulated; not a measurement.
{"material": "amorphous SiO₂/largely crystalline HfO₂ with an oxide layer of 50% La and 50% Mo", "family": "dipole layers between amorphous silica and largely crystalline hafnia", "design": {"dopant": "La", "codopant": "Mo", "share": 50}, "added_cations_1e14_per_cm2": {"La": 3.63, "Mo": 3.63}, "method": "Learned potentials made this structure. NEP89 quenched the two films, and PET-MAD relaxed them, and then, with every mass set to 25 u, melted the middle of the stack at 5000 K, held it at 3200 K for 4.5 ps, cooled it to 1400 K in 9 ps and then to 100 K, and relaxed it. r²SCAN at 500 eV (PAW, Γ point, dipole correction) then relaxed it for up to 12 steps, towards 0.12 eV/Å. Atoms tagged 0 stayed where the potentials put them, and those tagged 2 moved as one body. The undoped stacks' and crystalline oxides' values were calculated beforehand in the DFT code, with the same PAW files. A threshold shift is the vacuum step of a blank, which is the same stack with a layer of HfO₂, less this stack's.", "check_against_measurements": "This method missed its check: for six elements, differences between mean shifts were 0.32 V off, where 0.25 was allowed and predicting no change gives 0.44. That supports a large change's direction, and not its size. The other quantities are unchecked. No measured shift was compared for Mo.", "limits": "There is no silicon channel, gate metal or fixed charge, and the layer was put at the interface by hand. The potentials have no explicit long-range electrostatics. PET-MAD's energies favour large dipoles more than r²SCAN's do, so it probably exaggerates differences between layers. The slab's free faces can set its gap. The melt's height is fixed by an assumed volume for each oxide, which the added thickness mostly repeats.", "note": "This is one small glass. Its step scatters from glass to glass by 0.6 to 1.2 V, depending on the layer, so only the mean of many is a prediction. A state's shares are as the DFT code divides it among the atoms, and another division would give other shares.", "zero_of_the_shifts": "The blank only adds HfO₂ to HfO₂, which should shift nothing, yet its vacuum step lies 0.26 ± 0.05 V from that of the stack with no layer, for an unknown cause. So the zero of these shifts is unsure by about that much, and those from the blank were mostly more negative than the measured ones.", "threshold_shift_of_all_cells_V": {"mean": -0.446, "standard_error": 0.066, "cells": 127, "mean_from_the_stack_with_no_layer": -0.179}, "r2SCAN": {"vacuum_step_hafnia_less_silica_eV": -1.486, "slab_gap_eV": 1.84, "highest_filled_state_shares": {"Si": 0.04, "O": 0.94, "Hf": 0.0, "La": 0.01, "Mo": 0.0}, "lowest_empty_state_shares": {"Si": 0.0, "O": 0.39, "Hf": 0.03, "La": 0.01, "Mo": 0.57}, "threshold_shift_V": -0.446, "largest_force_left_eV_per_angstrom": 0.641, "dopants": {"La": {"effective_coordination_number": 5.72, "oxygen_bond_angstrom": 2.464, "share_of_its_oxygens_on_Si": 0.5, "share_of_its_oxygens_on_Hf": 0.25}, "Mo": {"effective_coordination_number": 4.17, "oxygen_bond_angstrom": 1.805, "share_of_its_oxygens_on_Si": 0.12, "share_of_its_oxygens_on_Hf": 0.53}}, "Si_O_Si_bridges": 42, "oxygens_on_one_Si": 12, "O_O_bonds": 0}, "structure_from_the_learned_potentials": {"cell_angstrom": [10.5, 10.5, 30.0], "elements": "Si O O O O Si Si O O O Si O Si O O Si Si O Si Si O O O O O O O Si O O Si O O O O O O O Si O Si Si O O Si O Si O O O O Si O O O O Si O O O Si O O Si O O Si O O Si Si Si O Hf Hf O O O O O O O O Hf O Hf O O O O O Hf O Hf O Hf O O O O O Hf Hf O O Hf Hf O O O O O Hf Hf O O O O Hf Hf O O O O Hf Hf O O O O Hf Hf O O Hf Hf O Hf Hf O O O Hf O La O O O O O O O La La O O O O Mo Mo O O Mo O O O La O Mo O", "tags": "00000101101101110010101010110010110000110110010101101101111000011010010022122212111111222121212112212111221211122211112212211211122222211221221111111111111111111111111111", "positions_angstrom": [[2.89, 8.423, 5.703], [7.888, 6.806, 6.051], [8.286, 2.009, 7.029], [9.665, 8.575, 5.555], [4.387, 8.602, 5.127], [9.615, 3.282, 11.548], [6.776, 9.222, 8.584], [4.313, 3.455, 9.726], [0.391, 4.119, 12.149], [8.072, 8.752, 7.72], [1.69, 7.519, 13.344], [10.48, 6.073, 10.469], [1.938, 3.24, 6.77], [7.339, 10.444, 9.486], [4.835, 3.955, 17.063], [9.076, 5.451, 9.836], [1.843, 8.073, 8.244], [3.144, 2.26, 6.29], [9.386, 8.001, 14.391], [1.388, 6.0, 6.244], [6.24, 1.983, 10.478], [4.971, 0.527, 5.537], [1.501, 8.786, 12.348], [1.742, 9.541, 5.345], [9.226, 3.832, 10.072], [8.966, 5.626, 8.239], [7.841, 5.963, 10.713], [6.26, 4.329, 17.788], [0.643, 9.047, 7.702], [0.4, 2.81, 6.465], [0.629, 1.258, 9.993], [2.182, 4.626, 6.007], [3.678, 9.324, 10.943], [8.156, 9.94, 17.376], [7.006, 9.18, 5.292], [5.868, 2.868, 5.982], [1.496, 6.551, 7.776], [10.315, 5.756, 5.947], [2.084, 9.132, 10.887], [5.958, 8.301, 9.689], [8.16, 8.385, 6.126], [6.938, 0.579, 10.95], [8.048, 0.752, 12.043], [10.125, 0.452, 6.075], [8.85, 5.644, 6.616], [2.049, 2.038, 10.268], [0.329, 9.528, 6.165], [1.964, 7.933, 9.816], [4.987, 1.571, 8.041], [10.205, 1.78, 11.234], [1.91, 6.228, 12.448], [9.874, 1.693, 7.047], [1.102, 10.254, 10.291], [5.884, 10.064, 11.678], [2.157, 7.042, 5.267], [8.182, 7.195, 13.735], [5.204, 8.706, 11.084], [2.343, 4.747, 10.537], [0.362, 7.279, 14.247], [5.635, 9.435, 7.457], [4.702, 1.822, 6.448], [6.578, 3.609, 8.343], [3.113, 8.473, 7.32], [1.117, 5.334, 11.371], [4.344, 0.831, 14.471], [1.97, 3.516, 8.354], [2.711, 3.418, 9.754], [10.328, 1.296, 8.531], [8.047, 4.34, 6.151], [5.568, 2.623, 9.163], [7.188, 3.207, 6.873], [5.518, 9.542, 5.844], [3.45, 2.11, 23.045], [10.449, 0.64, 24.438], [3.56, 4.596, 20.872], [6.945, 2.11, 23.05], [5.194, 4.598, 24.815], [5.2, 7.039, 24.866], [3.223, 6.183, 19.656], [5.201, 9.847, 24.811], [0.852, 0.762, 16.36], [6.584, 7.954, 16.193], [0.583, 6.304, 20.333], [1.941, 7.886, 19.4], [6.134, 2.986, 14.42], [10.498, 3.26, 20.234], [10.446, 4.638, 22.858], [10.444, 7.361, 23.053], [10.454, 9.889, 22.854], [6.07, 0.382, 19.356], [1.702, 9.844, 24.809], [1.228, 1.303, 18.191], [3.446, 4.639, 22.859], [7.696, 1.192, 18.276], [10.447, 2.113, 23.052], [6.831, 4.457, 20.779], [10.371, 4.418, 16.051], [3.447, 7.359, 23.055], [8.695, 4.598, 24.814], [5.258, 5.856, 21.216], [6.952, 7.357, 23.047], [8.878, 3.702, 17.036], [5.121, 7.208, 19.722], [1.786, 3.636, 21.167], [1.701, 1.786, 24.861], [3.45, 0.64, 24.436], [1.161, 5.022, 17.356], [8.693, 7.042, 24.873], [6.899, 0.128, 14.564], [5.399, 8.536, 21.196], [8.644, 3.41, 21.108], [3.453, 9.884, 22.854], [6.948, 5.891, 24.442], [8.696, 3.228, 23.34], [3.822, 9.526, 16.406], [0.552, 1.313, 20.273], [1.505, 3.432, 18.494], [9.868, 8.292, 19.168], [6.946, 0.642, 24.441], [8.697, 8.478, 23.338], [7.061, 3.218, 18.69], [1.695, 4.594, 24.814], [8.701, 9.85, 24.806], [3.185, 1.283, 18.372], [7.014, 9.646, 20.704], [1.697, 8.475, 23.338], [8.733, 8.708, 21.28], [1.448, 8.699, 21.144], [1.248, 9.767, 18.667], [5.195, 1.791, 24.868], [5.196, 3.23, 23.34], [5.2, 8.476, 23.339], [1.691, 7.036, 24.867], [6.948, 9.887, 22.857], [10.442, 5.89, 24.443], [10.354, 9.91, 20.644], [8.163, 6.111, 20.724], [1.698, 3.228, 23.338], [3.444, 5.889, 24.445], [5.308, 7.595, 12.246], [8.695, 1.79, 24.867], [6.948, 4.635, 22.859], [4.435, 10.399, 18.072], [5.143, 3.336, 21.074], [9.043, 1.186, 13.937], [9.596, 2.288, 18.42], [4.44, 6.712, 17.052], [2.561, 5.011, 15.819], [3.792, 8.67, 19.071], [5.784, 1.171, 16.986], [1.323, 6.996, 17.644], [6.8, 8.284, 19.008], [5.006, 8.778, 14.378], [7.046, 5.518, 12.705], [9.308, 7.968, 16.066], [7.216, 4.743, 16.577], [8.494, 3.424, 12.686], [6.038, 5.42, 18.949], [9.475, 6.585, 19.65], [5.828, 1.439, 15.13], [5.079, 5.853, 14.498], [9.718, 9.548, 14.136], [4.283, 5.398, 15.98], [8.559, 0.34, 19.929], [8.183, 2.028, 16.263], [9.873, 4.807, 18.771], [1.404, 9.098, 16.142], [2.836, 7.899, 14.407], [7.889, 8.172, 17.28], [8.46, 6.557, 18.004]]}, "structure_after_r2SCAN": {"cell_angstrom": [10.5, 10.5, 30.0], "elements": "Si O O O O Si Si O O O Si O Si O O Si Si O Si Si O O O O O O O Si O O Si O O O O O O O Si O Si Si O O Si O Si O O O O Si O O O O Si O O O Si O O Si O O Si O O Si Si Si O Hf Hf O O O O O O O O Hf O Hf O O O O O Hf O Hf O Hf O O O O O Hf Hf O O Hf Hf O O O O O Hf Hf O O O O Hf Hf O O O O Hf Hf O O O O Hf Hf O O Hf Hf O Hf Hf O O O Hf O La O O O O O O O La La O O O O Mo Mo O O Mo O O O La O Mo O", "tags": "00000101101101110010101010110010110000110110010101101101111000011010010022122212111111222121212112212111221211122211112212211211122222211221221111111111111111111111111111", "positions_angstrom": [[2.89, 8.423, 5.703], [7.888, 6.806, 6.051], [8.286, 2.009, 7.029], [9.665, 8.575, 5.555], [4.387, 8.602, 5.127], [9.538, 3.297, 11.529], [6.776, 9.222, 8.584], [4.284, 3.476, 9.716], [0.349, 4.096, 12.096], [8.072, 8.752, 7.72], [1.479, 7.535, 13.361], [10.394, 6.098, 10.466], [1.938, 3.24, 6.77], [7.327, 10.435, 9.498], [4.067, 4.574, 16.644], [8.986, 5.476, 9.839], [1.843, 8.073, 8.244], [3.144, 2.26, 6.29], [9.09, 8.29, 14.149], [1.388, 6.0, 6.244], [6.189, 1.98, 10.468], [4.971, 0.527, 5.537], [1.663, 8.874, 12.424], [1.742, 9.541, 5.345], [9.135, 3.864, 10.071], [8.966, 5.626, 8.239], [7.73, 5.995, 10.676], [5.488, 4.851, 17.347], [0.643, 9.047, 7.702], [0.4, 2.81, 6.465], [0.586, 1.293, 10.004], [2.182, 4.626, 6.007], [3.656, 9.493, 10.846], [7.491, 10.443, 17.025], [7.006, 9.18, 5.292], [5.868, 2.868, 5.982], [1.496, 6.551, 7.776], [10.315, 5.756, 5.947], [2.067, 9.194, 10.871], [5.932, 8.293, 9.658], [8.16, 8.385, 6.126], [6.933, 0.604, 10.946], [8.005, 0.808, 12.055], [10.125, 0.452, 6.075], [8.85, 5.644, 6.616], [2.008, 2.074, 10.297], [0.329, 9.528, 6.165], [1.955, 7.965, 9.831], [4.987, 1.571, 8.041], [10.123, 1.809, 11.195], [1.721, 6.261, 12.467], [9.874, 1.693, 7.047], [1.038, 10.281, 10.33], [5.853, 10.075, 11.651], [2.157, 7.042, 5.267], [7.942, 7.508, 13.413], [5.141, 8.76, 10.989], [2.307, 4.798, 10.536], [0.048, 7.498, 14.124], [5.635, 9.435, 7.457], [4.702, 1.822, 6.448], [6.578, 3.609, 8.343], [3.113, 8.473, 7.32], [1.031, 5.338, 11.342], [3.957, 1.394, 14.014], [1.97, 3.516, 8.354], [2.681, 3.447, 9.769], [10.328, 1.296, 8.531], [8.047, 4.34, 6.151], [5.544, 2.639, 9.154], [7.188, 3.207, 6.873], [5.518, 9.542, 5.844], [2.567, 2.486, 22.607], [9.567, 1.015, 24.0], [2.702, 5.02, 20.431], [6.063, 2.485, 22.612], [4.312, 4.973, 24.377], [4.318, 7.414, 24.428], [2.355, 6.631, 19.209], [4.319, 10.222, 24.373], [0.022, 1.3, 15.963], [6.033, 8.458, 15.732], [-0.239, 6.83, 20.02], [1.123, 8.375, 18.982], [5.804, 3.474, 13.968], [9.626, 3.697, 19.902], [9.564, 5.013, 22.42], [9.561, 7.736, 22.615], [9.572, 10.264, 22.416], [5.279, 0.833, 18.987], [0.82, 10.219, 24.371], [0.46, 1.798, 17.822], [2.564, 5.014, 22.421], [6.926, 1.68, 17.96], [9.565, 2.488, 22.614], [5.974, 4.87, 20.333], [9.635, 4.9, 15.773], [2.565, 7.734, 22.617], [7.813, 4.973, 24.376], [4.372, 6.262, 20.727], [6.069, 7.732, 22.609], [8.162, 4.233, 16.803], [4.278, 7.624, 19.189], [0.927, 4.049, 20.774], [0.819, 2.161, 24.423], [2.568, 1.015, 23.998], [0.487, 5.507, 17.01], [7.811, 7.417, 24.435], [6.402, 0.578, 14.351], [4.55, 8.916, 20.722], [7.75, 3.754, 20.712], [2.571, 10.259, 22.416], [6.065, 6.266, 24.004], [7.813, 3.603, 22.902], [3.226, 10.079, 15.895], [-0.227, 1.728, 19.871], [0.727, 3.883, 18.142], [9.173, 8.813, 18.768], [6.064, 1.017, 24.003], [7.815, 8.853, 22.9], [6.243, 3.703, 18.284], [0.813, 4.969, 24.376], [7.819, 10.226, 24.368], [2.423, 1.717, 17.906], [6.168, 10.016, 20.272], [0.814, 8.85, 22.9], [7.901, 8.956, 20.783], [0.631, 9.17, 20.736], [0.508, 10.249, 18.181], [4.313, 2.166, 24.43], [4.314, 3.605, 22.902], [4.318, 8.851, 22.901], [0.809, 7.411, 24.429], [6.066, 10.262, 22.419], [9.56, 6.265, 24.005], [9.534, 10.367, 20.253], [7.349, 6.45, 20.41], [0.816, 3.603, 22.9], [2.562, 6.264, 24.007], [5.074, 7.678, 12.173], [7.813, 2.166, 24.429], [6.066, 5.01, 22.421], [3.726, 10.888, 17.648], [4.265, 3.745, 20.64], [8.737, 1.488, 14.07], [8.801, 2.742, 18.126], [3.922, 7.249, 16.84], [1.858, 5.378, 15.546], [2.97, 9.161, 18.578], [5.1, 1.695, 16.621], [0.608, 7.495, 17.214], [6.002, 8.76, 18.531], [4.519, 9.397, 13.991], [6.706, 5.754, 12.633], [8.732, 8.368, 15.785], [6.551, 5.255, 16.224], [8.445, 3.478, 12.683], [5.346, 5.917, 18.55], [8.642, 7.134, 19.413], [5.398, 1.992, 14.781], [4.632, 6.064, 14.289], [9.614, 9.803, 13.975], [3.515, 6.114, 15.588], [7.731, 0.772, 19.641], [7.452, 2.529, 15.988], [9.086, 5.286, 18.524], [0.822, 9.609, 15.815], [2.586, 7.756, 14.533], [7.265, 8.666, 16.909], [7.73, 7.054, 17.729]]}, "run_times": ["melt and quench of 2 cells with the learned potential PET-MAD, 64 runs (170 atoms): 2,538 to 6,444 s each on 4 vCPUs (AMD EPYC, Intel Xeon).", "r²SCAN relaxation, 128 runs (170 atoms): 143 to 1,009 s each on 16 vCPUs (AMD EPYC, Intel Xeon).", "HSE06 single point, 4 runs (170 atoms): 505 to 1,265 s each on 16 vCPUs (AMD EPYC, Intel Xeon)."]}